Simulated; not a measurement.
{"title": "On β-ZrF₄(100) with one added ZrF₄ unit, one Zr atom takes 2 H in exchange for the surface's halide", "sort": "ligand exchange", "process": "A model of a step in thermal atomic layer etching. Materials and reagents are varied systematically, so this pair needn't be a known or workable etch.", "surface": "β-ZrF₄(100) with one added ZrF₄ unit. The reacting atom is the added Zr. As prepared it has 6 F as neighbours, of which 2 F are terminal. But the starting surface here is a rebuilt form that a search found, 0.06 eV below the prepared one in r²SCAN+rVV10, in which the Zr atom has 6 F as neighbours.", "notation": "Each energy is that of its equation's right side less the left, so it's negative where energy is released. What isn't in square brackets is a gas.", "series": [{"series": "On fluorides and fluorinated surfaces, a metal atom takes 2 H in exchange for the surface's halide", "what_changes": "the surface", "here": "β-ZrF₄(100) with one added ZrF₄ unit"}, {"series": "On surfaces of ZrF₄, a metal atom takes 2 H in exchange for the surface's halide", "what_changes": "the face or the site", "here": "β-ZrF₄(100) with one added ZrF₄ unit"}, {"series": "On β-ZrF₄(100) with one added ZrF₄ unit, one Zr atom takes 2 of an anionic ligand in exchange for the surface's halide", "what_changes": "the ligand", "here": "H"}, {"series": "On β-ZrF₄(100) with one added ZrF₄ unit, one Zr atom takes one H after another", "what_changes": "their number", "here": 2}], "method": {"slab": "The slab was cut from the crystal, at r²SCAN+rVV10's lattice, as a stoichiometric and nonpolar one whose ending the learned potential PET-MAD chose. Both its sides were relaxed in r²SCAN+rVV10 before its lowest atoms were held. One formula unit was then put on top, in the lowest place that the potential found, as a model of a rough surface. A search with that potential then led to a lower form of its top, which DFT confirmed and relaxed. For this record DFT relaxed all but the 54 held atoms of the slab's 165 (Zr₃₃F₁₃₂), in a periodic cell of 12.59 by 12.59 Å at 75° (1.54 nm²) that is 35 Å high.", "dft": "Plane-wave PAW DFT in our DFT code, with a cutoff of 570 eV (around which the plane waves fade out), the Γ point alone, Gaussian smearing of 0.02 eV and a dipole correction. Each gas is one molecule in a box, at the same cutoff. Structures were converged on r²SCAN+rVV10's own forces, to 0.03 eV/Å unless a doubt says otherwise, by our optimiser, in which a learned potential only chooses the next point. Each energy is then a single point with a search for lower electronic states, magnetic ones included. The values in HSE06-D3(BJ), rev-vdW-DF2, RPBE and ωB97M-V are such single points on r²SCAN+rVV10's structures, and not those methods' own minima or saddles. RPBE has no dispersion term, so can put a state that dispersion binds, as it does a large adsorbed molecule, far too high.", "search": "Each changed surface was searched with the potential PET-MAD-S 1.6, learned from r²SCAN without spin, with D3(BJ) added, in 144 to 528 relaxations from random starts, short hot dynamics, ligands placed anew and hops of anions. Only forms in which every ligand is whole and bonded to the reacting atom, and no other metal atom has moved by over 1.6 Å, were counted. Those counts include a deeper search, from new starts and with more moves of anions, for the surface with 2 H on its Zr atom and 2 F fewer and the surface without its Zr atom and 4 F. For the surface with 1 H on its Zr atom and 1 F fewer, DFT also relaxed a form that was found from another start, or on the matching slab of Hf. The vacancy was also searched without the limit on moves, which gained 0.1 eV at most. More starts were then made from these states' forms and their relatives' (with other ligands, or more or fewer, on this slab or a like one), and most were first relaxed and ranked with a second learned potential. Such a start led DFT to the given form of [the starting surface] and [the surface with 2 H on its Zr atom and 2 F fewer]. This record's counts and times leave out that ranking, and the starts that weren't kept. Molecules' shapes and spins were searched with the learned potential OrbMol-v2. DFT relaxed the lowest one or few of each, and its own lowest is given. A lower form may exist.", "crystal": "The bulk crystal is ZrF₄ in the space group C2/c, relaxed in r²SCAN+rVV10, with a 3×3×4 mesh of k-points."}, "known_errors": ["This sort missed our check against the temperatures at which chlorosilanes and TiCl₄ begin to etch fluoride powders, which tests only an order. Over 17 cases, the energy of an atom's whole removal from one flat face in r²SCAN+rVV10 put 28 of 38 like pairs (74%) in the measured order, where the mark was 75% and chance gives 50%. Those cases rest on seven slabs, and no other ligand or sort of surface was tested.", "A search with twice the effort and another seed led DFT to a form of one of the changed surfaces over 0.1 eV lower in 11 of 46 repeated cases (by up to 1.33 eV). Those repeats were made without any deeper search. On halides, slabs with 1.5 to 2.1 times the atoms changed 12 cases' energies by 0.076 eV on average (2.1% of their mean size), and by at most 0.22. VASP, on the same structures and where it found the same total moments, changed 26 cases' energies by 0.035 eV on average (1.3% of their mean size), and by at most 0.18. A finer k-mesh changed 24 cases' energies by 0.007 eV on average (0.2% of their mean size), and by at most 0.08.", "With two or more ligands on the atom, one search alone can miss a far lower form. ", "Molecules and crystals passed our check of the changes between like cases, against measured or tabulated enthalpies, which include the vibrations that these energies lack. r²SCAN+rVV10's mean errors, with their shares of the enthalpies' mean size, were 0.17 eV (5%) for 19 sublimations of halides, 0.10 eV (9%) for 13 gaseous dimers and adducts, 0.31 eV (33%) for 9 gas reactions that each exchange two to four F for Cl (half of it from InF₃ alone) and 0.33 eV (35%) for 4 reactions that form gaseous acetylacetonates. In the first two groups its values mostly lie above the enthalpies. On r²SCAN+rVV10's structures the four shares were 4, 8, 50 and 52% in HSE06-D3(BJ); 11, 10, 39 and 46% in rev-vdW-DF2; 43, 42, 41 and 53% in RPBE; 4, 5, 35 and 24% in ωB97M-V.", "Energies are electronic ones, extrapolated to no smearing, with no zero-point, thermal or entropy terms and no spin–orbit coupling. They hold for this slab and coverage, and the slab's size wasn't varied for this case.", "These are differences between minima. No barrier was calculated, nor any decomposition of the ligands, and each gas is the one written molecule, though some would condense or form larger ones."], "values": [{"quantity": "energy to take up the last ligand from its acid", "definition": "[the surface with 1 H on its Zr atom and 1 F fewer] + H₂ → [the surface with 2 H on its Zr atom and 2 F fewer] + HF", "eV": {"r²SCAN+rVV10": 1.96, "HSE06-D3(BJ)": 1.64, "rev-vdW-DF2": 1.74, "RPBE": 1.24, "ωB97M-V": 1.93}, "agreement": "The 4 methods with dispersion agree on the sign, and span 0.32 eV, or 16% of r²SCAN+rVV10's value. RPBE, without dispersion, has the same sign as r²SCAN+rVV10."}, {"quantity": "energy for the atom to leave with its ligands", "definition": "[the surface with 2 H on its Zr atom and 2 F fewer] → [the surface without its Zr atom and 4 F] + ZrH₂F₂", "eV": {"r²SCAN+rVV10": 2.66, "HSE06-D3(BJ)": 2.37, "rev-vdW-DF2": 2.07, "RPBE": 0.55, "ωB97M-V": 2.48}, "agreement": "The 4 methods with dispersion agree on the sign, and span 0.59 eV, or 22% of r²SCAN+rVV10's value. RPBE, without dispersion, has the same sign as r²SCAN+rVV10."}, {"quantity": "energy for the atom to leave as its plain halide", "definition": "[the starting surface] → [the surface without its Zr atom and 4 F] + ZrF₄", "eV": {"r²SCAN+rVV10": 2.1, "HSE06-D3(BJ)": 1.54, "rev-vdW-DF2": 1.21, "RPBE": -0.87, "ωB97M-V": 2.12}, "agreement": "The 4 methods with dispersion agree on the sign, and span 0.91 eV, or 43% of r²SCAN+rVV10's value. RPBE, without dispersion, has the opposite sign to r²SCAN+rVV10."}, {"quantity": "energy of the whole removal from this site", "definition": "[the starting surface] + 2 H₂ → [the surface without its Zr atom and 4 F] + ZrH₂F₂ + 2 HF", "eV": {"r²SCAN+rVV10": 6.73, "HSE06-D3(BJ)": 5.79, "rev-vdW-DF2": 5.76, "RPBE": 3.48, "ωB97M-V": 6.48}, "agreement": "The 4 methods with dispersion agree on the sign, and span 0.97 eV, or 14% of r²SCAN+rVV10's value. RPBE, without dispersion, has the same sign as r²SCAN+rVV10."}, {"quantity": "energy of the whole removal from the bulk crystal", "definition": "[one Zr atom's share of the bulk crystal] + 2 H₂ → ZrH₂F₂ + 2 HF", "eV": {"r²SCAN+rVV10": 7.22, "HSE06-D3(BJ)": 6.54, "rev-vdW-DF2": 6.44, "RPBE": 4.72, "ωB97M-V": 6.98}, "agreement": "The 4 methods with dispersion agree on the sign, and span 0.78 eV, or 11% of r²SCAN+rVV10's value. RPBE, without dispersion, has the same sign as r²SCAN+rVV10."}, {"quantity": "energy to take up the last ligand from another reagent", "definition": "[the surface with 1 H on its Zr atom and 1 F fewer] + SiH₄ → [the surface with 2 H on its Zr atom and 2 F fewer] + SiH₃F", "eV": {"r²SCAN+rVV10": 0.8, "HSE06-D3(BJ)": 0.64, "rev-vdW-DF2": 0.64, "RPBE": 0.26, "ωB97M-V": 0.83}, "agreement": "The 4 methods with dispersion agree on the sign, and span 0.19 eV, or 24% of r²SCAN+rVV10's value. RPBE, without dispersion, has the same sign as r²SCAN+rVV10."}, {"quantity": "energy of the whole removal from this site by that reagent", "definition": "[the starting surface] + 2 SiH₄ → [the surface without its Zr atom and 4 F] + ZrH₂F₂ + 2 SiH₃F", "eV": {"r²SCAN+rVV10": 4.41, "HSE06-D3(BJ)": 3.79, "rev-vdW-DF2": 3.56, "RPBE": 1.53, "ωB97M-V": 4.27}, "agreement": "The 4 methods with dispersion agree on the sign, and span 0.85 eV, or 19% of r²SCAN+rVV10's value. RPBE, without dispersion, has the same sign as r²SCAN+rVV10."}], "notes": ["HSE06-D3(BJ), rev-vdW-DF2 and above all RPBE put the prepared surface below the rebuilt one, which shifts their values wherever only one side is rebuilt.", "In the search for the surface with 1 H on its Zr atom and 1 F fewer, the learned potential met a form 2.85 eV below the given one, in which a ligand broke up or bonded to another atom than a metal's, and which DFT didn't calculate. That potential is unreliable where electrons pass to such a metal: it put a hydride on ZrF₄ 2.2 eV lower with its H moved to an F, which in r²SCAN+rVV10 is 2.7 eV higher.", "With 1 H, 1 H lies under the surface, and no way there was calculated. So that state's energy isn't that of binding on top.", "In the search for the surface with 2 H on its Zr atom and 2 F fewer, the learned potential met a form 3.95 eV below the given one, in which a ligand broke up or bonded to another atom than a metal's, and which DFT didn't calculate. That potential is unreliable where electrons pass to such a metal: it put a hydride on ZrF₄ 2.2 eV lower with its H moved to an F, which in r²SCAN+rVV10 is 2.7 eV higher.", "With 2 H, a form with a ligand on a neighbouring atom may lie lower.", "With 2 H, the Zr atom has moved 2.8 Å from its place in the rebuilt surface."], "states": {"about": "All of these are r²SCAN+rVV10's, unless a key names another method. An atom's number is its place in the cell, and a bonded neighbour is any atom within about 1.3 times the sum of the covalent radii. A slab's gap and edges are those of the whole thin slab at its k-points, surface states and underside included, so they aren't the material's own. Where a molecule has no bound empty level, its LUMO is a state of its box. The dipole is the whole cell's, and is positive where its positive end is on top. Numbers differ from state to state. Positions are those of the reacting atom, its ligands and their bonded neighbours, or of the atoms around a vacancy, with the vacuum along +z.", "each": [{"state": "the starting surface", "formula": "Zr₃₃F₁₃₂", "other_starts_relaxed_by_dft_lie_higher_by_eV": [0.06], "bonded_neighbours_Å": {"Zr161": "F164 1.88, F146 2.00, F165 2.04, F162 2.07, F141 2.07, F163 2.08"}, "bonds_that_tie_it_to_the_surface_Å": {"Zr161": [2.0, 2.04, 2.07, 2.07, 2.08]}, "bader_charges_e": {"Zr161": 2.88}, "gap_eV": {"r²SCAN+rVV10": 5.35, "HSE06-D3(BJ)": 6.89}, "band_edges_from_the_vacuum_eV": {"r²SCAN+rVV10": {"highest_filled": -10.2, "lowest_empty": -4.84}, "HSE06-D3(BJ)": {"highest_filled": -11.37, "lowest_empty": -4.48}}, "dipole_e_Å": 0.36, "positions_Å": "F141 9.02 8.54 17.37; F146 10.94 7.50 18.76; Zr161 9.47 8.69 19.39; F162 7.69 9.72 19.18; F163 10.50 10.39 18.79; F164 9.75 8.88 21.24; F165 8.31 7.00 19.41"}, {"state": "the surface with 1 H on its Zr atom and 1 F fewer", "formula": "Zr₃₃HF₁₃₁", "other_starts_relaxed_by_dft_lie_higher_by_eV": [0.25, 0.26, 0.32, 0.35], "bonded_neighbours_Å": {"Zr161": "F163 1.88, F146 1.98, F164 2.03, F141 2.04, F162 2.06, H165 2.08"}, "bonds_that_tie_it_to_the_surface_Å": {"Zr161": [1.98, 2.03, 2.04, 2.06]}, "ligands'_bonds_to_metal_atoms_Å": ["H: H165–Zr22 2.00, H165–Zr161 2.08"], "rise_from_its_starting_place_Å": -0.11, "bader_charges_e": {"Zr161": 2.82, "H165": -0.55}, "gap_eV": {"r²SCAN+rVV10": 3.96, "HSE06-D3(BJ)": 5.06}, "dipole_e_Å": 0.39}, {"state": "the surface with 2 H on its Zr atom and 2 F fewer", "formula": "Zr₃₃H₂F₁₃₀", "other_starts_relaxed_by_dft_lie_higher_by_eV": [0.08, 0.26, 0.3, 0.32, 0.53, 0.56, 0.57], "bonded_neighbours_Å": {"Zr161": "F163 1.88, F162 2.10, F149 2.11, F146 2.14, F126 2.20, H165 1.95, H164 1.97"}, "bonds_that_tie_it_to_the_surface_Å": {"Zr161": [2.1, 2.11, 2.14, 2.2]}, "ligands'_bonds_to_metal_atoms_Å": ["H: H164–Zr23 1.97, H164–Zr161 1.97", "H: H165–Zr23 2.08, H165–Zr161 1.95"], "rise_from_its_starting_place_Å": -0.03, "bader_charges_e": {"Zr161": 2.62, "H164": -0.49, "H165": -0.47, "sum over the ligands": -0.96}, "gap_eV": {"r²SCAN+rVV10": 3.66, "HSE06-D3(BJ)": 4.65}, "band_edges_from_the_vacuum_eV": {"r²SCAN+rVV10": {"highest_filled": -8.69, "lowest_empty": -5.04}, "HSE06-D3(BJ)": {"highest_filled": -9.34, "lowest_empty": -4.68}}, "dipole_e_Å": 0.22, "positions_Å": "Zr23 11.22 11.31 16.97; F126 12.22 9.46 17.16; F146 11.11 7.75 18.64; F149 13.44 7.94 18.75; Zr161 12.14 9.49 19.36; F162 14.02 10.39 19.09; F163 11.74 9.55 21.19; H164 11.92 11.37 18.81; H165 10.50 10.13 18.53"}, {"state": "H₂", "formula": "H₂", "bonded_neighbours_Å": {"H1": "H2 0.74"}, "bader_charges_e": {"H1": 0.0, "H2": 0.0}}, {"state": "HF", "formula": "HF", "bonded_neighbours_Å": {"H1": "F2 0.92"}, "bader_charges_e": {"H1": 0.72, "F2": -0.72}}, {"state": "the surface without its Zr atom and 4 F", "formula": "Zr₃₂F₁₂₈", "other_starts_relaxed_by_dft_lie_higher_by_eV": [0.28], "bonded_neighbours_Å": {"F141": "Zr21 1.88", "F160": "Zr23 1.87", "Zr21": "F141 1.88, F142 1.91, F114 2.12, F111 2.14, F127 2.17, F110 2.21, F128 2.25", "Zr30": "F147 1.87, F128 2.02, F117 2.04, F134 2.04, F139 2.05, F109 2.12", "Zr26": "F148 1.87, F118 2.07, F122 2.08, F120 2.08, F125 2.10, F126 2.15, F121 2.20", "Zr22": "8 F at 2.07 to 2.14"}, "gap_eV": {"r²SCAN+rVV10": 5.56, "HSE06-D3(BJ)": 7.06}, "dipole_e_Å": 0.02, "positions_Å": "Zr21 5.99 9.62 17.95; Zr22 8.85 8.41 15.14; Zr26 12.36 7.21 17.04; Zr30 7.30 5.73 17.91; F141 6.92 10.15 19.50; F160 11.33 11.30 18.92"}, {"state": "ZrH₂F₂", "formula": "ZrH₂F₂", "bonded_neighbours_Å": {"Zr1": "H3 1.85, H2 1.85, F4 1.88, F5 1.88"}, "bader_charges_e": {"Zr1": 2.45, "H2": -0.55, "H3": -0.55, "F4": -0.68, "F5": -0.68}, "homo_lumo_gap_eV": {"r²SCAN+rVV10": 4.57, "HSE06-D3(BJ)": 5.55}, "positions_Å": "Zr1 8.16 8.30 7.95; H2 7.65 6.66 7.26; H3 6.69 9.26 8.56; F4 9.31 8.00 9.42; F5 8.98 9.30 6.58"}, {"state": "ZrF₄", "formula": "ZrF₄", "bonded_neighbours_Å": {"Zr1": "F5 1.90, F3 1.90, F2 1.90, F4 1.90"}, "bader_charges_e": {"Zr1": 2.75, "F5": -0.69}}, {"state": "SiH₄", "formula": "SiH₄", "bonded_neighbours_Å": {"Si1": "H2 1.48, H4 1.48, H3 1.48, H5 1.48"}, "bader_charges_e": {"Si1": 2.77, "H5": -0.69}}, {"state": "SiH₃F", "formula": "SiH₃F", "bonded_neighbours_Å": {"Si1": "H3 1.48, H2 1.48, H4 1.48, F5 1.60"}, "bader_charges_e": {"Si1": 2.96, "H4": -0.7, "F5": -0.87}}]}, "run_times": ["r²SCAN+rVV10 relaxation in our DFT code, with the learned potential PET-MAD choosing the steps, 19 runs (160 to 165 atoms): 61 to 503 s each on 16 vCPUs (AMD EPYC, AMD EPYC 9755, Intel Xeon).", "r²SCAN+rVV10 single point in our DFT code, with a search for lower electronic states, 19 runs (160 to 165 atoms): 142 to 535 s each on 16 vCPUs (AMD EPYC, AMD EPYC 9755, Intel Xeon, Intel Xeon 6975P-C).", "search for low forms with the learned potential PET-MAD and D3(BJ), 7 runs (160 to 165 atoms): 1,914 to 5,832 s each on 16 vCPUs (AMD EPYC, Intel Xeon).", "search for low forms with the learned potential PET-MAD and D3(BJ) (165 atoms): 3,458 s on 32 vCPUs (AMD EPYC).", "rev-vdW-DF2 single point in our DFT code, with a search for lower electronic states, 5 runs (160 to 165 atoms): 96 to 458 s each on 16 vCPUs (AMD EPYC, AMD EPYC 9755, Intel Xeon).", "RPBE single point in our DFT code, with a search for lower electronic states, 5 runs (160 to 165 atoms): 63 to 146 s each on 16 vCPUs (AMD EPYC, AMD EPYC 9755).", "HSE06-D3(BJ) single point in our DFT code, with a search for lower electronic states, 3 runs (165 atoms): 23 to 26 s each on one H100.", "ωB97M-V single point in our DFT code, with a search for lower electronic states, 3 runs (165 atoms): 76 to 79 s each on one H100.", "search for a molecule's low forms with the learned potential OrbMol-v2, 6 runs (2 to 5 atoms): 13 to 17 s each on 8 vCPUs (AMD EPYC, Intel Xeon).", "r²SCAN+rVV10 relaxation of a molecule in our DFT code, with the learned potential OrbMol-v2 choosing the steps, 6 runs (2 to 5 atoms): 10 to 37 s each on 16 vCPUs (AMD EPYC, Intel Xeon).", "r²SCAN+rVV10 single point of a molecule in our DFT code, with a search for lower electronic states, 6 runs (2 to 5 atoms): 32 to 107 s each on 8 vCPUs (AMD EPYC, Intel Xeon).", "rev-vdW-DF2 single point of a molecule in our DFT code, with a search for lower electronic states, 6 runs (2 to 5 atoms): 16 to 57 s each on 8 vCPUs (AMD EPYC, Intel Xeon).", "RPBE single point of a molecule in our DFT code, with a search for lower electronic states, 6 runs (2 to 5 atoms): 8 to 31 s each on 8 vCPUs (AMD EPYC, Intel Xeon).", "HSE06-D3(BJ) single point of a molecule in our DFT code, with a search for lower electronic states, 5 runs (2 to 5 atoms): 19 to 72 s each on 8 vCPUs (AMD EPYC, Intel Xeon).", "ωB97M-V single point of a molecule in our DFT code, with a search for lower electronic states, 4 runs (2 to 5 atoms): 66 to 215 s each on 8 vCPUs (AMD EPYC).", "HSE06-D3(BJ) single point in our DFT code, with a search for lower electronic states, 2 runs (160 atoms): 21 to 22 s each on one H200.", "ωB97M-V single point in our DFT code, with a search for lower electronic states, 2 runs (160 atoms): 59 to 61 s each on one H200.", "a run of our DFT code that needed more memory (5 atoms): 154 s on 8 vCPUs (Intel Xeon).", "ωB97M-V single point of a molecule in our DFT code, with a search for lower electronic states (5 atoms): 103 s on 16 vCPUs (Intel Xeon).", "HSE06-D3(BJ) single point of a molecule in our DFT code, with a search for lower electronic states (5 atoms): 12 s on one H200.", "ωB97M-V single point of a molecule in our DFT code, with a search for lower electronic states (5 atoms): 14 s on one H200.", "r²SCAN+rVV10 single point of the bulk crystal in our DFT code, with a search for lower electronic states (30 atoms): 18 s on 16 vCPUs (AMD EPYC).", "rev-vdW-DF2 single point of the bulk crystal in our DFT code, with a search for lower electronic states (30 atoms): 11 s on 16 vCPUs (AMD EPYC).", "RPBE single point of the bulk crystal in our DFT code, with a search for lower electronic states (30 atoms): 10 s on 16 vCPUs (AMD EPYC).", "HSE06-D3(BJ) single point of the bulk crystal in our DFT code, with a search for lower electronic states (30 atoms): 23 s on one H200.", "ωB97M-V single point of the bulk crystal in our DFT code, with a search for lower electronic states (30 atoms): 36 s on one H200."]}